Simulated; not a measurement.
{"formula": "CsHgPaBr6", "space_group": "P-31c", "property": "relaxed structure and formation energy", "method": {"name": "r²SCAN+rVV10", "program": "dft", "known_error": "On compounds of Pa to Cm in our tests, with or without rVV10, it missed over 50 measured formation enthalpies by 0.07 to 0.08 eV per atom and 147 volumes by 2.2% on average. Its competing phases and elements may have used any of our builds. Put on one zero, their energies agreed within 0.13 meV per atom in nine of ten, but about one magnetic run in fifty ended in another state."}, "notes": ["The values with spin–orbit coupling rest on a further run, with no atom moved. All the others leave it out. With Pa to Cm we haven't tested the coupling's effect on the formation energy against measurement, and it can differ much between functionals and between programs.", "The hull is built from a list of measured and predicted phases of these elements, in the same method. Most of those were relaxed by a learned potential and then loosely by DFT, which in a few left the potential's cell as it was.", "In our tests the cohesive energies of Th to Cm missed by up to 1 eV per atom.", "Our list of phases has no other structure of this formula, so none was compared.", "Few compounds of Pa have been made, so a missing competing phase is likelier than usual.", "Protactinium has no stable isotope, so this crystal is radioactive.", "Where empty 5f levels set the gap, that in r²SCAN+rVV10 can be far narrower than a hybrid functional's, and we haven't tested it against measurement.", "With spin–orbit coupling a gap in r²SCAN+rVV10 is usually too narrow, so it needn't be nearer the real one than the gap without."], "caution": "Some of these results are doubtful; see the notes after them.", "values": {"formation_energy_eV_per_atom": -1.489, "energy_above_hull_meV_per_atom": 102, "cohesive_energy_eV_per_atom": 3.41, "band_gap_eV": 1.15, "gap_is_direct": true, "least_direct_gap_eV": 1.15, "density_g_per_cm3": 4.75, "volume_Å3_per_atom": 40.54, "magnetic_order": "none", "formation_energy_with_spin_orbit_eV_per_atom": -1.488, "band_gap_with_spin_orbit_eV": 1.03, "least_direct_gap_with_spin_orbit_eV": 1.03, "dimensions_of_bonding": 3, "is_polar": false, "nearest_neighbours_Å": {"Pa–Br": 2.71, "Hg–Br": 3.6, "Cs–Br": 4.0}, "neighbours": {"Cs": "12 Br (6 at 4.00 and 6 at 4.06 Å)", "Hg": "6 Br at 3.60 Å", "Pa": "6 Br at 2.71 Å [PaBr₆ octahedron, angles 85 to 95°]", "Br": "1 Pa at 2.71 Å, 1 Hg at 3.60 Å and 2 Cs at 4.00 and 4.06 Å"}, "lowest_mixture_of_other_formulas": [{"formula": "CsPaBr6", "space_group": "C2/c", "share_of_atoms": 0.889, "formation_energy_eV_per_atom": -1.789, "structure_is_by_analogy": true}, {"formula": "Hg", "share_of_atoms": 0.111}], "energy_above_that_mixture_meV_per_atom": 102}, "structure": {"cell": {"a": 9.28, "c": 9.784}, "sites": [["Cs", "2c", "1/3", "2/3", 0.25], ["Hg", "2b", 0, 0, 0], ["Pa", "2d", "2/3", "1/3", 0.25], ["Br", "12i", 0.1061, 0.4176, 0.5909]], "relaxed_in": "r²SCAN+rVV10", "before_relaxation": {"source": "a calculated one from the Alexandria database", "space_group": "P-31c", "cell": {"a": 8.991, "c": 12.885}, "sites": [["Cs", "2c", "1/3", "2/3", 0.25], ["Hg", "2b", 0, 0, 0], ["Pa", "2d", "2/3", "1/3", 0.25], ["Br", "12i", 0.0839, 0.4208, 0.628]]}}, "notes_on_the_results": {"notes": ["DFT reaches this structure both by itself and after a learned potential has taken the relaxation's first steps. No distortion of lower symmetry was looked for, except any that an order of spins or orbitals brings, so the crystal may be unstable against one.", "The crystal's relaxation moved far from the starting structure.", "Through its 6 Br, Hg shares corners with 6 Pa. Through its 6 Br, Pa shares corners with 6 Hg. That count leaves out Cs.", "The crystal's strongest bonds, judged by their lengths, formed layers before its relaxation, and now form a three-dimensional network. A bond that joins them, Cs–Br, has shortened from 5.36 to 4.00 Å.", "The formation energy is relative to bcc Cs, solid Hg, tetragonal Pa and solid Br₂.", "No moments survive from a start with parallel spins.", "The band gap is direct, at Γ."]}, "run_times": {"relaxation_and_ground_state": ["The learned potential PET-MAD, first guess at the structure, which DFT may not use (18 atoms): 11 s on 4 vCPUs (AMD EPYC).", "r²SCAN+rVV10 single point (18 atoms, 3×3×3 k-mesh, spin-polarised): 14 s on 16 vCPUs (Intel Xeon).", "r²SCAN+rVV10 single point, 2 runs (18 atoms, 12 k-points): 15 s and 40 s (spin-polarised) on 4 vCPUs (Intel Xeon).", "r²SCAN+rVV10 relaxation, 4 runs (18 atoms): from 12 s (4×4×4 k-mesh, 2 steps) to 22 s (12 k-points, 9 steps) on 16 vCPUs (Intel Xeon), summing to 68 s.", "r²SCAN+rVV10 single point with band energies, 2 runs (18 atoms, 3×3×3 k-mesh): 19 s (bands at 10 k-points) and 31 s (bands at 33 k-points) on 16 vCPUs (Intel Xeon).", "r²SCAN+rVV10+SOC single point with band energies, 2 runs (18 atoms, 12 k-points): 9 s (with a search for the band edges over many further k-points) and 24 s (bands at 10 k-points) on 16 vCPUs.", "Together these used 48 vCPU-minutes."]}}